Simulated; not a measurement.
{"formula": "LaCo", "space_group": "R-3m", "property": "magnetic ground state among collinear orders", "method": {"name": "r²SCAN+rVV10", "program": "dft", "known_error": "On metals of V to Ni other than oxides and halides in our tests, it told rightly whether a magnet has a net moment or is an antiferromagnet in 82 of 96, made strong magnets' net moments 14% too large on average, and gave moments to 13 of 22 that have no magnetic order. Its competing phases and elements may have used any of our builds. Put on one zero, their energies agreed within 0.13 meV per atom in nine of ten, but about one magnetic run in fifty ended in another state."}, "notes": ["The moments are spins alone, and a site's is that within a sphere whose radius is about 0.4 of its atom's shortest bond.", "The polarisation is averaged over about 0.1 eV.", "Moments that are too large can reverse the polarisation's sign, as they do in iron.", "r²SCAN puts the magnetic metals Cr, Fe and Co too low in energy beside many of their compounds, so one that has been made can seem unstable, most of all where that element is among its competing phases.", "In our tests, without rVV10, r²SCAN made most magnetic metals' net moments too large, a few by over half. A weak moment can be several times too large, and even a large one may not be real."], "caution": "Some of these results are doubtful; see the notes after them.", "values": {"magnetic_order": "ferromagnetic", "kind_of_order_is_decided_in_this_method": true, "net_moment_μB_per_formula_unit": 1.98, "magnetisation_T": 0.46, "site_moments_μB": {"La": 0.07, "Co": 1.72}, "spin_polarisation_at_fermi_level_percent": 22, "list_of_orders": [{"order": "parallel spins", "energy_meV_per_magnetic_atom": 0}, {"order": "spins opposed in none of the Co–Co pairs at 2.31 Å and half at 7.24 Å", "energy_meV_per_magnetic_atom": 19.2}, {"order": "spins opposed in none of the Co–Co pairs at 2.31 Å and all at 7.24 Å", "energy_meV_per_magnetic_atom": 33}, {"order": "spins opposed in 1/3 of the Co–Co pairs at 2.31 Å and none at 7.24 Å", "energy_meV_per_magnetic_atom": 107}, {"order": "spins opposed in all of the Co–Co pairs at 2.31 Å and none at 7.24 Å (0.2 μB on Co)", "energy_meV_per_magnetic_atom": 281}]}, "structure": {"cell": {"a": 4.009, "c": 21.716}, "sites": [["La", "6c", 0, 0, 0.092], ["Co", "6c", 0, 0, 0.3332]], "relaxed_in": "r²SCAN+rVV10", "starting_structure": "a calculated one from the Open Quantum Materials Database"}, "ground_state": {"method": "r²SCAN+rVV10", "program": "dft", "energy_above_hull_meV_per_atom": 54}, "notes_on_the_results": {"notes": ["By their coarse meshes of k-points, the list's energies can be several meV off.", "The crystal's strongest bonds, judged by their lengths, formed layers before its relaxation, and now form a three-dimensional network.", "The crystal lies 54 meV per atom above another structure of this formula, one from our own calculations in space group P6_3/mmc.", "This is the lowest state found from ten collinear starts. The list's distances and energies, per Co, are from rougher runs with fewer k-points, on the structure relaxed from parallel spins. An order that turns over less often, as with two layers up and two down, or unevenly, as with one spin in four, lies closer to parallel spins, at +19.2 meV per Co in the rougher runs, but isn't counted as the best other state. The list leaves out further states, from +109 up."]}}